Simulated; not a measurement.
{"formula": "Fe(SeO3)F", "space_group": "P2_1/c", "property": "relaxed structure and formation energy", "method": {"name": "r²SCAN+U (U = 2.5 eV on Fe)", "program": "dft", "known_error": "On oxides and halides with a U in our tests, it missed measured formation enthalpies by 0.03 eV per atom and volumes by 1% on average. Its competing phases and elements may have used any of our builds. Put on one zero, their energies agreed within 0.13 meV per atom in nine of ten, but about one magnetic run in fifty ended in another state."}, "notes": ["A learned potential took the relaxation's first steps, and DFT finished it. No distortion of lower symmetry was looked for, except any that an order of spins or orbitals brings, so the crystal may be unstable against one.", "The hull is built from a list of measured and predicted phases of these elements, in the same method. Most of those were relaxed by a learned potential and then loosely by DFT, which in a few left the potential's cell as it was.", "The energies of the metals with a U, and of O₂, F₂ and Cl₂, each have a shift that is fitted to measured formation enthalpies.", "In our tests on fluorides of Cr and Co, the method favoured the metal's higher valence by about 0.2 eV per metal atom, which bears on the energy above the hull.", "A label such as O1 counts that element's sites, in the structure's order.", "The formation energy is relative to Fe's fitted energy, trigonal Se, O₂'s fitted energy and F₂'s fitted energy.", "Our list of phases has no other structure of this formula, so none was compared.", "Its gap is called direct or indirect in the zone of the magnetic cell, which is twice as large as the crystal's primitive cell and folds its bands.", "In our tests on oxides, the gap in r²SCAN with a U missed measured ones by 0.5 eV on average, and was about as often too wide as too narrow.", "r²SCAN+U can choose the wrong magnetic order, or give one to a crystal that really has none."], "values": {"formation_energy_eV_per_atom": -1.526, "energy_above_hull_meV_per_atom": 0, "band_gap_eV": 2.76, "gap_is_direct": false, "least_direct_gap_eV": 2.77, "density_g_per_cm3": 4.32, "volume_Å3_per_atom": 12.93, "magnetic_order": "antiferromagnetic", "kind_of_order_is_decided_in_this_method": true, "net_moment_μB_per_formula_unit": 0.0, "dimensions_of_bonding": 3, "is_polar": false, "nearest_neighbours_Å": {"Se–O": 1.7, "Fe–O": 1.95, "Fe–F": 1.96}, "neighbours": {"Fe": "4 O (2 at 1.95, 1 at 2.01 and 1 at 2.09 Å) and 2 F at 1.96 and 2.02 Å [FeO₄F₂ octahedron, angles 75 to 100°]", "Se": "3 O (2 at 1.70 and 1 at 1.75 Å) [SeO₃ trigonal pyramid]", "O1": "1 Se at 1.70 Å and 1 Fe at 1.95 Å (Se–O–Fe 121°)", "O2": "1 Se at 1.75 Å and 2 Fe at 2.01 and 2.09 Å", "O3": "1 Se at 1.70 Å and 1 Fe at 1.95 Å (Se–O–Fe 141°)", "F": "2 Fe at 1.96 and 2.02 Å (105° apart)"}, "shortest_distances_of_other_pairs_Å": {"Fe–Fe": 3.16}, "lowest_mixture_of_other_formulas": [{"formula": "Fe2(SeO3)3", "space_group": "P6_3/m", "share_of_atoms": 0.778, "formation_energy_eV_per_atom": -1.183}, {"formula": "FeF3", "space_group": "R-3c", "share_of_atoms": 0.222, "formation_energy_eV_per_atom": -2.638, "structure_is_from": "the Materials Project"}], "energy_above_that_mixture_meV_per_atom": -19}, "measured": ["Measured at an unlisted temperature: a = 4.956 Å, b = 5.202 Å, c = 12.377 Å and β = 105.50° (Hu et al., Inorganic Chemistry, 2014; COD 4338005). The relaxed volume is 0.9% larger. In the measured cell, the relaxed fractional coordinates put every atom within 0.03 Å of its measured place.", "Measured: volume 12.81 Å³/atom (293 K, diffraction)."], "structure": {"cell": {"a": 5.009, "b": 5.191, "c": 12.386, "beta": 105.5}, "sites": [["Fe", "4e", 0.1179, 0.2456, 0.0727], ["Se", "4e", 0.3184, 0.1437, 0.335], ["O", "4e", 0.0897, 0.0774, 0.21], ["O", "4e", 0.1127, 0.0612, 0.4243], ["O", "4e", 0.4823, 0.1255, 0.6522], ["F", "4e", 0.2371, 0.5644, 0.5075]], "relaxed_in": "r²SCAN+U (U = 2.5 eV on Fe)", "before_relaxation": {"source": "a measured one from the Crystallography Open Database", "space_group": "P2_1/c", "cell": {"a": 4.956, "b": 5.202, "c": 12.377, "beta": 105.5}, "sites": [["Fe", "4e", 0.1143, 0.2455, 0.0724], ["Se", "4e", 0.3173, 0.1416, 0.3338], ["O", "4e", 0.0845, 0.0767, 0.2093], ["O", "4e", 0.1139, 0.0609, 0.4244], ["O", "4e", 0.4811, 0.1269, 0.6525], ["F", "4e", 0.2418, 0.5638, 0.5094]]}}, "notes_on_the_results": {"notes": ["Through its 4 O and 2 F, Fe shares edges with 2 Fe, and corners with 4 Se. Through its 3 O, Se shares corners with 4 Fe.", "The relaxed crystal is itself among the listed phases, one from the Materials Project, and the Materials Project or the COD lists a sample in its space group.", "Occupations of the d shells' natural orbitals, out of 1 for each spin, with U = 2.5 eV on Fe: Fe, majority 1.00, 0.99 × 4 and minority 0.24, 0.21, 0.11, 0.09, 0.08."]}, "run_times": {"relaxation_and_ground_state": ["The learned potential PET-OMat, first guess at the structure, which DFT may not use (24 atoms): 9 s on 4 vCPUs (Intel Xeon).", "r²SCAN+U single point, 2 runs (24 atoms): 13 s (40 k-points, light settings) and 23 s (32 k-points, spin-polarised) on 4 vCPUs (AMD EPYC).", "r²SCAN+U single point, 17 runs (spin-polarised): from 6 s (24 atoms, 40 k-points, light settings) to 27 s (48 atoms, 60 k-points) on 16 vCPUs (AMD EPYC), summing to 3.4 min.", "r²SCAN+U relaxation, 2 runs (spin-polarised): 21 s (24 atoms, 32 k-points, 7 steps) and 22 s (48 atoms, 18 k-points, 6 steps) on 16 vCPUs (AMD EPYC).", "r²SCAN+U single point with band energies, 2 runs (48 atoms, 60 k-points, spin-polarised): 53 s (bands at 26 k-points) and 1.8 min (bands at 62 k-points) on 16 vCPUs (AMD EPYC).", "Together these used 1.9 vCPU-hours."]}}